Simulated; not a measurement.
{"formula": "SrIr2Al3", "space_group": "Cmcm", "property": "relaxed structure and formation energy", "method": {"name": "r²SCAN", "program": "our DFT code", "known_error": "On alloys and other crystals with few anions or none in our tests, it missed measured formation enthalpies by 0.05 eV per atom and volumes by 1.5% on average. Its competing phases and elements may have used one too. Put on one zero, their energies agreed within 0.13 meV per atom in nine of ten, but about one magnetic run in fifty ended in another state."}, "notes": ["A learned potential took the relaxation's first steps, and DFT finished it. No distortion of lower symmetry was looked for, except any that an order of spins or orbitals brings, so the crystal may be unstable against one.", "The values with spin–orbit coupling rest on a further run, with no atom moved. All the others leave it out. In our tests on six compounds, our DFT code and VASP differed by 0.01 eV per atom on average in the coupling's effect on the formation energy.", "The hull is built from a list of measured and predicted phases of these elements, in the same method. Most of those were relaxed by a learned potential and then loosely by DFT, which in a few left the potential's cell as it was.", "In our tests the cohesive energies of 22 transition metals missed by 0.4 eV per atom on average, and a compound carries its elements' errors in proportion.", "The states at the Fermi level are averaged over about 0.1 eV.", "A label such as Al1 counts that element's sites, in the structure's order.", "The formation energy is relative to fcc Sr (ferromagnetic in r²SCAN, unlike the real metal; the moments lower it by about 8 meV per atom), fcc Ir and fcc Al.", "Our list of phases has no other structure of this formula, so none was compared."], "values": {"formation_energy_eV_per_atom": -0.823, "energy_above_hull_meV_per_atom": 4, "cohesive_energy_eV_per_atom": 5.29, "band_gap_eV": 0.0, "states_at_fermi_level_per_eV_per_atom": 0.37, "unenhanced_sommerfeld_coefficient_mJ_per_K2_per_mol_of_atoms": 0.88, "density_g_per_cm3": 8.07, "volume_Å3_per_atom": 18.98, "magnetic_order": "none", "formation_energy_with_spin_orbit_eV_per_atom": -0.806, "band_gap_with_spin_orbit_eV": 0.0, "states_at_fermi_level_with_spin_orbit_per_eV_per_atom": 0.4, "dimensions_of_bonding": 3, "is_polar": false, "nearest_neighbours_Å": {"Ir–Al": 2.49, "Sr–Al": 3.2}, "neighbours": {"Sr": "11 Al at 3.20 to 3.61 Å, 8 Ir (4 at 3.63 and 4 at 3.68 Å) and 2 Sr at 3.70 Å", "Ir": "6 Al (2 at 2.49, 2 at 2.52 and 2 at 2.58 Å), 2 Ir at 2.81 Å and 4 Sr (2 at 3.63 and 2 at 3.68 Å)", "Al1": "4 Ir at 2.52 Å, 4 Al (2 at 2.67 and 2 at 2.96 Å) and 3 Sr (1 at 3.20 and 2 at 3.60 Å)", "Al2": "4 Ir (2 at 2.49 and 2 at 2.58 Å), 3 Al (1 at 2.67 and 2 at 3.02 Å) and 4 Sr (1 at 3.25, 2 at 3.53 and 1 at 3.61 Å)"}, "lowest_mixture_of_other_formulas": [{"formula": "SrIrAl2", "space_group": "Cmcm", "share_of_atoms": 0.667, "formation_energy_eV_per_atom": -0.721, "structure_is_by_analogy": true}, {"formula": "IrAl", "space_group": "Pm-3m", "share_of_atoms": 0.333, "formation_energy_eV_per_atom": -1.037, "structure_is_from": "the Materials Project"}], "energy_above_that_mixture_meV_per_atom": 4}, "structure": {"cell": {"a": 10.333, "b": 7.848, "c": 5.616}, "sites": [["Sr", "4c", 0, 0.1532, 0.25], ["Ir", "8e", 0.3022, 0, 0], ["Al", "4c", 0, 0.5606, 0.25], ["Al", "8g", 0.1997, 0.7763, 0.25]], "relaxed_in": "r²SCAN", "before_relaxation": {"source": "a calculated one from the Alexandria database", "space_group": "Cmcm", "cell": {"a": 10.29, "b": 7.968, "c": 5.644}, "sites": [["Sr", "4c", 0, 0.1532, 0.25], ["Ir", "8e", 0.2998, 0, 0], ["Al", "4c", 0, 0.5565, 0.25], ["Al", "8g", 0.1989, 0.775, 0.25]]}}, "notes_on_the_results": {"notes": ["The relaxed crystal is itself among the listed phases, one from Alexandria.", "No lower state came from starting with parallel spins."]}, "run_times": {"relaxation_and_ground_state": ["The learned potential PET-MAD, first guess at the structure, which DFT may not use (12 atoms): 14 s on 4 vCPUs (AMD EPYC).", "Our DFT code, r²SCAN single point, 5 runs (12 atoms): from 6 s (160 k-points, light settings) to 29 s (160 k-points, spin-polarised, light settings) on 4 vCPUs, summing to 91 s.", "Our DFT code, r²SCAN relaxation (12 atoms, 180 k-points, 6 steps): 26 s on 4 vCPUs (Intel Xeon 6975P-C).", "Our DFT code, r²SCAN single point with band energies (12 atoms, 192 k-points, bands at 185 k-points): 38 s on 4 vCPUs (Intel Xeon 6975P-C).", "Our DFT code, r²SCAN single point with density of states (12 atoms, 105 k-points, 840-point k-mesh for the density of states): 16 s on 4 vCPUs (AMD EPYC).", "Our DFT code, r²SCAN+SOC single point with density of states (12 atoms, 105 k-points, 840-point k-mesh for the density of states): 20 s on 16 vCPUs (AMD EPYC).", "Together these used 18 vCPU-minutes."]}}